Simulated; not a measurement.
{"formula": "CsPb3Cu4Cl12", "space_group": "R32", "property": "magnetic ground state among collinear orders", "method": {"name": "r²SCAN+U+rVV10 (U = 3 eV on Cu)", "program": "dft", "known_error": "It can choose the wrong order, or give one to a crystal that really has none, and on three antiferromagnets of divalent Cu in our tests, r²SCAN with a U made the strongest coupling 1.3 to 1.9 times the measured one. Its competing phases and elements may have used any of our builds. Put on one zero, their energies agreed within 0.13 meV per atom in nine of ten, but about one magnetic run in fifty ended in another state."}, "notes": ["The moments are spins alone, and a site's is that within a sphere whose radius is about 0.4 of its atom's shortest bond.", "A label such as Cu1 counts that element's sites, in the structure's order.", "The values with spin–orbit coupling rest on a further run, with no atom moved and the spins started along c. All the others leave it out."], "caution": "Some of these results are doubtful; see the notes after them.", "structure": {"cell": {"a": 14.661, "c": 9.914}, "sites": [["Cs", "3a", 0, 0, 0], ["Pb", "9d", 0.5568, 0, 0], ["Cu", "3b", 0, 0, 0.5], ["Cu", "9e", 0.4303, 0, 0.5], ["Cl", "9e", 0.5844, 0, 0.5], ["Cl", "9e", 0.8492, 0, 0.5], ["Cl", "18f", 0.039, 0.2134, 0.1856]], "relaxed_in": "r²SCAN+U+rVV10 (U = 3 eV on Cu)", "starting_structure": "a calculated one from the Alexandria database"}, "values": {"magnetic_order": "ferromagnetic", "kind_of_order_is_decided_in_this_method": false, "net_moment_μB_per_formula_unit": 1.0, "magnetisation_T": 0.019, "site_moments_μB": {"Cu1": 0.04, "Cu2": 0.18, "Cl1": 0.03}, "spin_polarisation_at_fermi_level_percent": -100, "whole_band_gap_of_the_insulating_spin_eV": 3.3, "with_spin_orbit": {"sizes_of_spin_moments_μB": {"Cu": {"from": 0.04, "to": 0.17}}, "net_spin_moment_μB_per_formula_unit": 1.0}, "without_it_on_the_same_k_points": {"sizes_of_spin_moments_μB": {"Cu": {"from": 0.04, "to": 0.18}}, "net_spin_moment_μB_per_formula_unit": 1.0}, "list_of_orders": [{"order": "parallel spins", "energy_meV_per_magnetic_atom": 0}, {"order": "spins opposed in 2/3 of the Cu2–Cu2 pairs at 4.12 Å and 2/3 at 6.85 Å", "energy_meV_per_magnetic_atom": 5.3}, {"order": "spins opposed in all of the Cu2–Cu2 pairs at 4.12 Å and 1/3 at 6.85 Å", "energy_meV_per_magnetic_atom": 7.8}, {"order": "spins opposed in 2/3 of the Cu2–Cu2 pairs at 4.12 Å and none at 6.85 Å (0.2 μB on only 2/3 of the Cu)", "energy_meV_per_magnetic_atom": 11.7}]}, "ground_state": {"method": "r²SCAN+U+rVV10", "program": "dft", "energy_above_hull_meV_per_atom": 120}, "notes_on_the_results": {"notes": ["By their coarse meshes of k-points, the list's energies can be several meV off.", "The polarisation is averaged over about 0.1 eV, and is negative since it favours the minority spin.", "The magnetic order is undecided, since the lowest states are too close to rank with confidence. One of them has a net moment of 0.3 μB per formula unit, and the values are for another.", "This is the lowest state found from 12 collinear starts. The list's distances and energies, per magnetic atom, are from rougher runs with fewer k-points, on the structure relaxed from parallel spins. With the full k-points, and relaxed only where that promised a gain, the best other state lies 3.8 meV per magnetic atom higher. The list leaves out further states, from +21 up. The atoms that count as magnetic here are 3/4 of the Cu.", "The ground state's Fermi level lies about 0.2 eV below a gap of about 2.9 eV, with 1 hole between them for every 20 atoms. A functional without exact exchange, or a high symmetry, can spread out a carrier that the real crystal traps. It is a half-metal, with its gap in the majority spin.", "The crystal comes out as a metal with its U, which suits insulators: a U favours moments, and an order of charges or orbitals that would open a gap can be missed."]}}